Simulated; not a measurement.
{"formula": "SrPdCd2", "space_group": "Cmcm", "property": "electron–phonon coupling and superconductivity", "method": {"name": "Harmonic phonons and their coupling to the electrons by linear response in r²SCAN, without spin–orbit coupling, and then the isotropic Eliashberg equations, with an assumed μ* of 0.13, the conventional value (arXiv:cond-mat/9604124), which we take at the phonons' root mean square energy", "program": "dft", "known_error": "In our tests on 39 superconductors it gave 0.3 to 5.5 times the measured transition temperature, and typically 1.3 times, on 20 its λ was typically 1.5 times the value inferred from experiment, and a few metals that hardly superconduct, or don't, got transitions of up to 12 K."}, "notes": ["The mesh of phonons stands for a supercell 13 Å wide. The electrons' smearing of 0.4 eV, with which the phonons were calculated, can hide a weak charge-density wave. For the sums over the Fermi surface, the phonons and their coupling were interpolated onto a much denser mesh.", "A transition temperature of zero means that none was found down to 0.1 K.", "Our own script gets the gap at 0 K, which is Δ and not 2Δ, from the isotropic transition by Mitrović's fit, the coherence length from that gap, and the penetration depth from λ and the plasma energy, as means over directions for a crystal without defects."], "caution": "Some of these results are doubtful; see the notes after them.", "structure": {"cell": {"a": 4.451, "b": 10.663, "c": 8.113}, "sites": [["Sr", "4c", 0, 0.062, 0.25], ["Pd", "4c", 0, 0.7776, 0.25], ["Cd", "8f", 0, 0.3499, 0.0562]], "relaxed_in": "r²SCAN", "starting_structure": "a calculated one from the Materials Project"}, "values": {"electron_phonon_coupling_lambda": 0.43, "lambda_by_the_element_that_moves": {"Sr": 0.1, "Pd": 0.1, "Cd": 0.23}, "three_lowest_branches_share_of_lambda_percent": 29, "most_strongly_coupled_share_of_the_zone_that_gives_half_of_lambda_percent": 37, "superconducting_temperature_K": 0.26, "superconducting_temperature_at_other_mu_star_K": {"0.10": 0.55, "0.16": 0}, "superconducting_temperature_anisotropic_K": 0.3, "superconducting_temperature_by_mcmillans_formula_K": 0.31, "superconducting_temperature_by_allen_and_dynes_formula_K": 0.31, "superconducting_gap_meV": 0.04, "london_penetration_depth_nm": 51, "coherence_length_nm": 2200, "sommerfeld_coefficient_with_phonon_enhancement_mJ_per_K2_per_mol_of_formula_units": 7.7, "states_of_both_spins_at_fermi_level_per_eV_per_atom": 0.57, "plasma_energy_eV": 4.6, "root_mean_square_fermi_speed_1e6_m_per_s": 0.58, "coupling_weighted_logarithmic_mean_phonon_energy_meV": 8.7, "coupling_weighted_root_mean_square_phonon_energy_meV": 10, "lambda_times_mean_square_phonon_energy_meV2": 47, "phonon_energy_below_which_half_of_lambda_lies_meV": 9.4, "highest_phonon_energy_meV": 18}, "ground_state": {"method": "r²SCAN", "program": "dft", "energy_above_hull_meV_per_atom": 0, "magnetic_order": "none"}, "notes_on_the_results": {"notes": ["The anisotropic transition temperature is from equations that let the gap vary over the Fermi surface, and follow the density of states away from the Fermi level. At a quarter of that temperature, the middle 90% of the states at the Fermi level have gaps of 0.033 to 0.052 meV, a spread of 44% of their mean. With a transition under 1 K, that spread is unsure, and isn't among the values.", "With an eighth of the points on the mesh for the Fermi surface, λ comes out within 1%, and the transition within 0.1 K. The full mesh's density of states is within 3% of the converged one. The phonons' own mesh wasn't refined. At q = (0, 0, 0.5), q = (0, 1, 0.5) and q = (0.5, 0.5, 0) in the reciprocal axes of the cell that is given, where a distortion would double the primitive cell, the phonons are merely interpolated, so an instability there could be missed.", "The remaining notes are on the crystal's structure and ground state.", "Learned potentials relaxed some other structures of this formula and put them higher, and DFT didn't calculate them, so one may still be lower."]}, "run_times": {"this_property": ["r²SCAN single point, 2 runs (8 atoms): 8 s (75 k-points) and 26 s (480 k-points) on 4 vCPUs (AMD EPYC).", "r²SCAN relaxation (8 atoms, 240 k-points, 2 steps): 7 s on 16 vCPUs (AMD EPYC).", "r²SCAN DFPT electron–phonon coupling with its ground state, Boltzmann resistivity and Eliashberg equations (8 atoms, 96 k-points, 12-point q-mesh, 2,592-point fine k- and q-mesh): 91 min on 60 vCPUs (Intel Xeon).", "Together these used 91 vCPU-hours."]}}